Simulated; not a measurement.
{"formula": "Ba2Cd2As3", "space_group": "C2/m", "property": "electric field gradients and quadrupole couplings", "method": {"name": "r²SCAN+rVV10", "program": "dft", "known_error": "In our tests on 74 crystals, 83 quadrupole couplings of various elements lay typically 10% from the measured ones, and within 25% four times in five, though small ones can be far off."}, "notes": ["The gradients are for atoms at rest. Vzz is the tensor's principal value of largest size. A coupling is the size of eQVzz/h, for the isotope's tabulated quadrupole moment Q (Stone, IAEA, INDC(NDS)-0833, 2021). A site's number counts its element's sites in the structure's order."], "caution": "Some of these results are doubtful; see the notes after them.", "values": {"sites": {"Ba1": {"Vzz_1e21_V_per_m2": 4.39, "asymmetry": 0.36, "isotope": "137Ba", "quadrupole_coupling_size_MHz": 25.0, "highest_NQR_line_MHz": 12.8}, "Ba2": {"Vzz_1e21_V_per_m2": -3.6, "asymmetry": 0.96, "isotope": "137Ba", "quadrupole_coupling_size_MHz": 20.5, "highest_NQR_line_MHz": 11.7}, "Cd1": {"Vzz_1e21_V_per_m2": 6.55, "asymmetry": 0.36}, "Cd2": {"Vzz_1e21_V_per_m2": 4.54, "asymmetry": 0.37}, "As1": {"Vzz_1e21_V_per_m2": -4.1, "asymmetry": 0.42, "Vzz_axis": "towards a neighbouring Cd", "isotope": "75As", "quadrupole_coupling_size_MHz": 30.9, "highest_NQR_line_MHz": 15.9}, "As2": {"Vzz_1e21_V_per_m2": -7.82, "asymmetry": 0.48, "Vzz_axis": "at 68° to its shortest bond (to Cd)", "isotope": "75As", "quadrupole_coupling_size_MHz": 58.8, "highest_NQR_line_MHz": 30.5}, "As3": {"Vzz_1e21_V_per_m2": 27.2, "asymmetry": 0.66, "Vzz_axis": "towards a neighbouring As", "isotope": "75As", "quadrupole_coupling_size_MHz": 204, "highest_NQR_line_MHz": 109}}}, "structure": {"cell": {"a": 17.216, "b": 4.56, "c": 12.747, "beta": 126.73}, "sites": [["Ba", "4i", 0.1077, 0, 0.4521], ["Ba", "4i", 0.2314, 0, 0.8318], ["Cd", "4i", 0.0893, 0, 0.1512], ["Cd", "4i", 0.4584, 0, 0.1855], ["As", "4i", 0.1156, 0, 0.9607], ["As", "4i", 0.3482, 0, 0.7005], ["As", "4i", 0.4278, 0, 0.383]], "relaxed_in": "r²SCAN+rVV10", "starting_structure": "a measured one from the Crystallography Open Database"}, "ground_state": {"method": "r²SCAN+rVV10", "program": "dft", "energy_above_hull_meV_per_atom": 0, "magnetic_order": "none"}, "notes_on_the_results": {"notes": ["By Löwdin's projections, As1's p orbital along the axis of Vzz holds 1.50 electrons, and the two across it 1.43 each on average; As2's p orbital along the axis of Vzz holds 1.46 electrons, and the two across it 1.43 each on average; As3's p orbital along the axis of Vzz holds 0.98 electrons, and the two across it 1.44 each on average. These counts move charge from anions to cations, so they compare only between sites with like neighbours, and to about 0.03 electron. In our tests such counts followed large changes of a gradient, but not always those of about 10%.", "Where the asymmetry is near 1, Vzz's sign and axis say little.", "The remaining notes are on the crystal's structure and ground state.", "In r²SCAN+rVV10, a gap as narrow as this crystal's is often half the real one, or less."]}, "run_times": {"this_property": ["r²SCAN+rVV10 single point with electric field gradients (14 atoms, 108 k-points): 15 s on 16 vCPUs (Intel Xeon).", "r²SCAN+rVV10 single point (14 atoms, 108 k-points): 23 s on 16 vCPUs (AMD EPYC).", "Together these used 10 vCPU-minutes."]}}